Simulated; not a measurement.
{"material": "amorphous SiO₂/largely crystalline HfO₂ with an oxide layer of 75% Rb and 25% Ti", "family": "dipole layers between amorphous silica and largely crystalline hafnia", "design": {"dopant": "Ti", "codopant": "Rb", "share": 75}, "added_cations_1e14_per_cm2": {"Rb": 5.44, "Ti": 1.81}, "method": "Learned potentials made this structure. NEP89 quenched the two films, and PET-MAD relaxed them, and then, with every mass set to 25 u, melted the middle of the stack at 5000 K, held it at 3200 K for 4.5 ps, cooled it to 1400 K in 9 ps and then to 100 K, and relaxed it. r²SCAN at 500 eV (PAW, Γ point, dipole correction) then relaxed it for up to 12 steps, towards 0.12 eV/Å. Atoms tagged 0 stayed where the potentials put them, and those tagged 2 moved as one body. The undoped stacks' and crystalline oxides' values were calculated beforehand in the DFT code, with the same PAW files. A threshold shift is the vacuum step of a blank, which is the same stack with a layer of HfO₂, less this stack's.", "check_against_measurements": "This method missed its check: for six elements, differences between mean shifts were 0.32 V off, where 0.25 was allowed and predicting no change gives 0.44. That supports a large change's direction, and not its size. The other quantities are unchecked. No measured shift was compared for Rb. Measured with Ti alone, in other stacks: about +0.25 V for 1 nm of its oxide (Maeng et al., Applied Physics Letters 96, 082905, 2010).", "limits": "There is no silicon channel, gate metal or fixed charge, and the layer was put at the interface by hand. The potentials have no explicit long-range electrostatics. PET-MAD's energies favour large dipoles more than r²SCAN's do, so it probably exaggerates differences between layers. The slab's free faces can set its gap. The melt's height is fixed by an assumed volume for each oxide, which the added thickness mostly repeats.", "note": "This is one small glass. Its step scatters from glass to glass by 0.6 to 1.2 V, depending on the layer, so only the mean of many is a prediction. A state's shares are as the DFT code divides it among the atoms, and another division would give other shares.", "zero_of_the_shifts": "The blank only adds HfO₂ to HfO₂, which should shift nothing, yet its vacuum step lies 0.26 ± 0.05 V from that of the stack with no layer, for an unknown cause. So the zero of these shifts is unsure by about that much, and those from the blank were mostly more negative than the measured ones.", "threshold_shift_of_all_cells_V": {"mean": -1.564, "standard_error": 0.106, "cells": 126, "mean_from_the_stack_with_no_layer": -1.302}, "r2SCAN": {"vacuum_step_hafnia_less_silica_eV": 0.005, "slab_gap_eV": 2.877, "highest_filled_state_shares": {"Si": 0.0, "O": 0.95, "Hf": 0.05, "Rb": 0.0, "Ti": 0.0}, "lowest_empty_state_shares": {"Si": 0.02, "O": 0.22, "Hf": 0.0, "Rb": 0.0, "Ti": 0.75}, "threshold_shift_V": -1.87, "largest_force_left_eV_per_angstrom": 0.105, "dopants": {"Rb": {"effective_coordination_number": 5.73, "oxygen_bond_angstrom": 2.952, "share_of_its_oxygens_on_Si": 0.63, "share_of_its_oxygens_on_Hf": 0.44}, "Ti": {"effective_coordination_number": 3.97, "oxygen_bond_angstrom": 1.814, "share_of_its_oxygens_on_Si": 0.62, "share_of_its_oxygens_on_Hf": 0.38}}, "Si_O_Si_bridges": 43, "oxygens_on_one_Si": 10, "O_O_bonds": 0}, "structure_from_the_learned_potentials": {"cell_angstrom": [10.5, 10.5, 29.0], "elements": "Si O O O O Si O Si O O O O O O O O Si O O O O Si Si O Si Si Si Si O O O O O O O O O Si O O O Si Si O O O Si O Si Si Si Si O O Si O O O O O O O Si Si O O Si Si O Si O O O O O O O Hf O O O O O O Hf Hf Hf Hf Hf Hf Hf O O Hf Hf Hf Hf Hf Hf Hf Hf Hf Hf O O O O O Hf O O O Hf O O Hf O O O O O O O O O O O O O Hf O O Hf O O O O O Hf O O O O O O Rb Rb Rb Ti Rb O Ti O O O Rb O Rb O", "tags": "000001100110010111111111100010001000000110111110011101001001010011111110221112121112121112222121111112212212211121221112221222122211222211122112111111111111111", "positions_angstrom": [[9.438, 1.567, 7.196], [3.667, 6.087, 7.356], [10.252, 8.343, 5.576], [7.912, 2.169, 7.349], [0.241, 3.894, 8.477], [1.012, 9.45, 10.751], [2.712, 1.356, 12.593], [0.986, 3.529, 7.104], [6.335, 0.138, 7.111], [5.903, 5.116, 11.667], [4.558, 10.018, 13.152], [3.45, 8.221, 8.879], [4.907, 9.695, 5.219], [1.366, 2.157, 10.417], [9.073, 8.654, 8.075], [1.718, 5.744, 12.828], [2.358, 5.343, 11.446], [6.11, 2.06, 11.662], [1.494, 5.551, 10.045], [2.206, 9.987, 14.448], [2.113, 9.293, 11.931], [5.214, 6.358, 10.89], [6.655, 2.244, 15.444], [3.034, 3.787, 11.5], [0.003, 5.118, 9.53], [6.342, 1.71, 7.466], [2.511, 9.424, 8.289], [1.383, 8.343, 5.779], [10.373, 0.061, 11.033], [2.467, 2.821, 7.226], [5.47, 8.047, 7.159], [5.261, 2.635, 6.65], [6.422, 8.925, 14.766], [9.355, 0.16, 6.415], [1.267, 4.969, 6.43], [10.402, 2.577, 6.34], [9.43, 6.233, 8.816], [3.481, 10.419, 5.63], [10.253, 1.352, 8.59], [1.799, 10.122, 9.505], [5.419, 6.444, 9.279], [2.72, 5.62, 6.109], [6.144, 10.08, 13.664], [8.21, 3.94, 12.718], [6.041, 1.956, 9.023], [5.785, 7.764, 11.492], [2.762, 2.212, 11.196], [7.583, 8.795, 5.83], [6.082, 9.27, 6.295], [5.545, 1.254, 10.366], [2.877, 10.286, 13.065], [9.303, 7.783, 9.384], [2.229, 6.995, 5.345], [6.02, 10.172, 10.265], [9.071, 9.065, 6.486], [2.196, 9.582, 5.06], [8.139, 2.303, 16.092], [1.453, 8.596, 7.385], [3.56, 4.339, 5.442], [8.064, 8.216, 10.384], [3.37, 10.364, 7.271], [0.162, 8.118, 10.296], [4.518, 7.212, 8.168], [3.714, 2.834, 6.129], [7.198, 9.701, 12.469], [9.78, 4.778, 10.94], [6.781, 8.976, 11.073], [9.618, 3.503, 11.995], [3.93, 1.449, 10.363], [10.418, 1.473, 10.195], [0.169, 3.224, 13.113], [3.457, 1.497, 5.2], [0.135, 9.787, 21.913], [3.639, 2.013, 22.121], [1.849, 5.901, 20.149], [3.534, 8.685, 18.336], [3.508, 6.19, 18.271], [7.138, 0.541, 23.502], [5.332, 3.401, 20.249], [7.134, 9.787, 21.915], [0.233, 8.683, 18.265], [7.094, 1.034, 18.307], [1.838, 3.366, 20.293], [5.386, 6.948, 23.933], [7.142, 4.888, 19.827], [3.637, 0.539, 23.501], [8.782, 2.182, 18.499], [7.072, 10.078, 19.741], [1.88, 7.366, 18.747], [1.886, 8.378, 22.398], [8.886, 3.131, 22.417], [8.884, 4.505, 23.887], [1.887, 1.691, 23.937], [9.07, 7.315, 18.486], [5.386, 8.378, 22.397], [0.074, 10.072, 19.743], [1.83, 2.129, 18.7], [5.34, 2.2, 18.532], [5.228, 7.32, 18.593], [3.602, 4.759, 19.803], [3.604, 10.072, 19.819], [7.135, 5.797, 23.512], [3.635, 5.798, 23.511], [5.314, 5.885, 20.039], [8.885, 6.947, 23.933], [5.384, 9.752, 23.864], [5.336, 0.674, 20.005], [1.884, 4.505, 23.886], [5.387, 3.13, 22.418], [5.475, 7.1, 16.51], [7.162, 6.472, 18.471], [6.178, 3.46, 14.358], [0.136, 5.797, 23.51], [8.861, 0.684, 19.968], [3.634, 4.538, 21.932], [0.137, 0.541, 23.501], [8.635, 7.452, 16.397], [5.403, 8.643, 20.222], [0.242, 6.163, 18.171], [0.135, 4.539, 21.931], [5.386, 4.506, 23.886], [7.136, 4.54, 21.931], [7.132, 3.565, 18.356], [0.136, 2.016, 22.122], [8.889, 9.75, 23.866], [1.885, 6.947, 23.931], [1.865, 8.641, 20.304], [3.636, 7.261, 22.116], [0.135, 7.261, 22.114], [8.886, 8.376, 22.398], [8.988, 5.892, 20.001], [8.928, 3.361, 20.222], [1.888, 3.13, 22.417], [8.887, 1.69, 23.939], [7.136, 7.26, 22.115], [7.138, 2.015, 22.123], [0.157, 3.442, 18.2], [0.121, 0.97, 18.15], [0.141, 4.738, 19.779], [5.389, 1.69, 23.94], [1.887, 9.752, 23.866], [3.521, 0.981, 18.291], [8.805, 8.649, 20.081], [3.631, 9.786, 21.913], [6.543, 0.947, 14.396], [4.18, 10.157, 16.169], [9.758, 6.923, 12.876], [3.789, 7.19, 14.101], [6.932, 8.077, 16.329], [10.11, 0.1, 15.398], [5.422, 2.166, 16.477], [6.483, 3.615, 12.574], [9.258, 2.32, 10.908], [6.766, 8.961, 17.95], [3.491, 3.435, 18.293], [2.528, 3.483, 14.416], [1.811, 0.662, 20.1], [9.539, 4.574, 15.637], [3.654, 6.322, 11.234]]}, "structure_after_r2SCAN": {"cell_angstrom": [10.5, 10.5, 29.0], "elements": "Si O O O O Si O Si O O O O O O O O Si O O O O Si Si O Si Si Si Si O O O O O O O O O Si O O O Si Si O O O Si O Si Si Si Si O O Si O O O O O O O Si Si O O Si Si O Si O O O O O O O Hf O O O O O O Hf Hf Hf Hf Hf Hf Hf O O Hf Hf Hf Hf Hf Hf Hf Hf Hf Hf O O O O O Hf O O O Hf O O Hf O O O O O O O O O O O O O Hf O O Hf O O O O O Hf O O O O O O Rb Rb Rb Ti Rb O Ti O O O Rb O Rb O", "tags": "000001100110010111111111100010001000000110111110011101001001010011111110221112121112121112222121111112212212211121221112221222122211222211122112111111111111111", "positions_angstrom": [[9.438, 1.567, 7.196], [3.667, 6.087, 7.356], [10.252, 8.343, 5.576], [7.912, 2.169, 7.349], [0.241, 3.894, 8.477], [0.903, 9.439, 10.708], [2.599, 1.392, 12.543], [0.986, 3.529, 7.104], [6.335, 0.138, 7.111], [5.769, 5.062, 11.622], [4.257, 9.941, 13.063], [3.45, 8.221, 8.879], [4.907, 9.695, 5.219], [1.258, 2.185, 10.43], [9.073, 8.654, 8.075], [1.545, 5.601, 12.763], [2.278, 5.286, 11.411], [5.984, 1.976, 11.641], [1.428, 5.548, 10.02], [1.833, 10.121, 14.358], [1.947, 9.276, 11.916], [5.101, 6.328, 10.886], [5.966, 2.083, 15.415], [3.008, 3.775, 11.403], [-0.053, 5.094, 9.541], [6.342, 1.71, 7.466], [2.511, 9.424, 8.289], [1.383, 8.343, 5.779], [10.271, 0.054, 10.991], [2.467, 2.821, 7.226], [5.47, 8.047, 7.159], [5.261, 2.635, 6.65], [5.885, 8.647, 14.651], [9.355, 0.16, 6.415], [1.267, 4.969, 6.43], [10.402, 2.577, 6.34], [9.43, 6.233, 8.816], [3.481, 10.419, 5.63], [10.253, 1.352, 8.59], [1.738, 10.097, 9.485], [5.372, 6.41, 9.281], [2.72, 5.62, 6.109], [5.793, 9.906, 13.656], [7.999, 3.873, 12.681], [6.003, 1.924, 9.017], [5.686, 7.721, 11.477], [2.689, 2.211, 11.148], [7.583, 8.795, 5.83], [6.082, 9.27, 6.295], [5.438, 1.201, 10.324], [2.631, 10.33, 13.032], [9.227, 7.771, 9.389], [2.229, 6.995, 5.345], [5.92, 10.124, 10.237], [9.071, 9.065, 6.486], [2.196, 9.582, 5.06], [7.385, 2.178, 16.187], [1.453, 8.596, 7.385], [3.56, 4.339, 5.442], [7.972, 8.22, 10.372], [3.37, 10.364, 7.271], [0.068, 8.098, 10.302], [4.518, 7.212, 8.168], [3.714, 2.834, 6.129], [6.967, 9.65, 12.519], [9.71, 4.714, 10.943], [6.668, 8.942, 11.081], [9.434, 3.447, 11.992], [3.826, 1.417, 10.288], [10.33, 1.48, 10.194], [-0.101, 3.069, 13.166], [3.457, 1.497, 5.2], [-0.958, 9.46, 21.733], [2.546, 1.686, 21.942], [0.789, 5.584, 19.988], [2.479, 8.352, 18.139], [2.433, 5.847, 18.068], [6.045, 0.214, 23.322], [4.223, 3.064, 20.07], [6.041, 9.46, 21.735], [-0.856, 8.329, 18.132], [6.022, 0.694, 18.096], [0.78, 3.041, 20.101], [4.293, 6.621, 23.753], [6.064, 4.561, 19.669], [2.544, 0.212, 23.321], [7.752, 1.858, 18.319], [6.038, 9.762, 19.575], [0.805, 7.034, 18.587], [0.793, 8.051, 22.218], [7.794, 2.804, 22.238], [7.792, 4.178, 23.707], [0.795, 1.364, 23.757], [7.992, 6.986, 18.394], [4.294, 8.051, 22.218], [-0.985, 9.744, 19.574], [0.777, 1.778, 18.519], [4.304, 1.904, 18.364], [4.148, 6.964, 18.404], [2.515, 4.419, 19.616], [2.546, 9.745, 19.625], [6.043, 5.47, 23.332], [2.543, 5.471, 23.332], [4.218, 5.555, 19.857], [7.793, 6.62, 23.753], [4.292, 9.425, 23.685], [4.278, 0.355, 19.806], [0.791, 4.178, 23.706], [4.295, 2.803, 22.238], [4.475, 6.883, 16.32], [6.076, 6.114, 18.298], [5.778, 3.315, 14.27], [-0.957, 5.47, 23.331], [7.802, 0.358, 19.784], [2.542, 4.211, 21.752], [-0.956, 0.214, 23.321], [7.687, 6.872, 16.277], [4.349, 8.32, 19.992], [-0.824, 5.82, 18.036], [-0.958, 4.212, 21.751], [4.293, 4.179, 23.706], [6.044, 4.213, 21.752], [6.026, 3.228, 18.23], [-0.956, 1.689, 21.942], [7.796, 9.423, 23.686], [0.792, 6.62, 23.751], [0.804, 8.327, 20.119], [2.544, 6.934, 21.936], [-0.958, 6.934, 21.934], [7.794, 8.05, 22.218], [7.91, 5.572, 19.862], [7.852, 3.055, 20.042], [0.795, 2.803, 22.238], [7.794, 1.363, 23.76], [6.043, 6.934, 21.935], [6.046, 1.688, 21.943], [-0.889, 3.108, 18.047], [-0.917, 0.629, 17.972], [-0.926, 4.406, 19.621], [4.296, 1.363, 23.76], [0.795, 9.426, 23.686], [2.474, 0.648, 18.073], [7.743, 8.328, 19.976], [2.539, 9.459, 21.733], [6.147, 0.752, 14.433], [3.662, 9.848, 16.165], [9.623, 6.833, 12.954], [3.263, 7.266, 13.933], [6.085, 7.664, 16.219], [9.595, 0.703, 14.731], [4.574, 2.011, 16.219], [6.258, 3.543, 12.534], [9.118, 2.289, 10.861], [6.029, 8.588, 17.798], [2.44, 3.11, 18.071], [2.407, 3.397, 14.709], [0.762, 0.339, 19.921], [8.865, 4.416, 15.639], [3.54, 6.317, 11.228]]}, "run_times": ["melt and quench of 2 cells with the learned potential PET-MAD, 64 runs (159 atoms): 2,963 to 5,869 s each on 4 vCPUs (AMD EPYC, Intel Xeon).", "r²SCAN relaxation, 126 runs (159 atoms): 98 to 1,283 s each on 16 vCPUs (AMD EPYC, Intel Xeon).", "HSE06 single point, 4 runs (159 atoms): 597 to 708 s each on 16 vCPUs (AMD EPYC)."]}